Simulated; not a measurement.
{"formula": "K2BaUSe4", "space_group": "P2/m", "property": "refractive index and optical absorption", "method": {"name": "r²SCAN+rVV10 by independent particles, moved to HSE06's gap, without excitons, local fields, phonons or spin–orbit coupling", "program": "dft", "known_error": "We have no test on magnets, and in our tests on 54 other crystals with direct gaps over 1.2 eV, it missed the refractive index measured below the gap by 3% on average."}, "notes": ["Spin–orbit coupling, which is left out, splits a partly filled f shell, and may change the gap and this spectrum markedly.", "The onsets share the error of HSE06's gap. We have no test on such magnets, and in our tests on four magnetic dioxides of actinides HSE06 missed the measured gap by 0.3 eV on average.", "Coordinates of k are in the reciprocal axes of the conventional cell.", "The remaining notes are on the crystal's structure and ground state.", "A partly filled 5f shell has several states in r²SCAN, and a calculation can end in one that is up to 0.1 eV per atom above the lowest, with another gap and another ranking of the magnetic orders.", "The ground state's moments on uranium are the spins alone, without the orbital moments that spin–orbit coupling brings. The real moments on uranium, and their order, may be quite different, or they may vanish.", "r²SCAN puts the filled 5f levels of uranium too high and the empty ones too low, so the real gap may be much wider than r²SCAN's.", "r²SCAN+rVV10 can choose the wrong magnetic order, or give one to a crystal that really has none."], "caution": "Some of these results are doubtful; see the notes after them.", "values": {"refractive_index_at_long_wavelengths": 2.11, "electronic_permittivity": 4.47, "refractive_index_at_589_nm": 2.22, "refractive_index_at_589_nm_by_polarisation": {"at 32° from c": 2.09, "at 14° from a": 2.28, "along b": 2.28}, "birefringence_at_long_wavelengths": 0.152, "birefringence_at_589_nm": 0.197, "abbe_number": null, "onset_of_direct_absorption_at_1_per_μm_eV": 2.66, "onset_above_band_gap_eV": 0.36, "onset_of_direct_absorption_at_10_per_μm_eV": 3.4, "direct_absorption_at_589_nm_per_μm": 0, "efficiency_of_an_ideal_solar_cell_0.5_μm_thick_by_direct_absorption_percent": 7.4}, "structure": {"cell": {"a": 7.842, "b": 4.426, "c": 7.922, "beta": 108.72}, "sites": [["K", "1a", 0, 0, 0], ["K", "1e", 0.5, 0.5, 0], ["Ba", "1f", 0, 0.5, 0.5], ["U", "1g", 0.5, 0, 0.5], ["Se", "2m", 0.2794, 0, 0.7167], ["Se", "2n", 0.2883, 0.5, 0.2893]], "relaxed_in": "r²SCAN+rVV10", "starting_structure": "a calculated one from the Alexandria database"}, "ground_state": {"method": "r²SCAN+rVV10", "program": "dft", "energy_above_hull_meV_per_atom": 32, "magnetic_order": "ferromagnetic", "kind_of_order_is_decided_in_this_method": false}, "notes_on_the_results": {"notes": ["Every transition is moved up by 1.76 eV, which makes the least direct gap 2.51 eV, as in HSE06. The band gap in HSE06 is 2.29 eV, and without phonons nothing is absorbed between the two.", "The transition across r²SCAN+rVV10's least direct gap, at the zone-boundary point k = (0.5, 0, −0.5), is forbidden or nearly so: its Kane energy 2|p|²/m is under 0.01 eV. The first transition at that point whose mean Kane energy is 1 eV or more lies 2.90 eV higher.", "Some polarisation reaches 1 per μm at 2.63 eV, and at 2.93 eV all of them do, a spread of 0.30 eV. The first polarisation lies along b and the last nearly perpendicular to the ab plane, 90° apart. In between, the strongest absorption falls back to 1.6 per μm, at 2.87 eV.", "Up to 10 eV, the mean ε₂, smoothed by 0.1 eV, has peaks of 1.6 at 3.5 eV, 5.2 at 6.2 eV and 6.5 at 8.9 eV.", "The mean index rises by 0.1141 from 656 to 486 nm, for an Abbe number of 10.7, which doesn't count, since the crystal absorbs at or near those wavelengths.", "Sunlight (AM1.5G) offers 9.0 mA/cm² above the band gap of 2.29 eV, of which a film 500 nm thick on a mirror, with no reflection at its front, absorbs 4.1 by direct transitions. With only the radiative loss of a perfect absorber with that gap, a film's efficiency would be 7.4%. That is as uncertain as the absorption near the edge.", "The shift exceeds the gap that it corrects, so the strength of the absorption near the edge is uncertain. Where that absorption is strong, the index is uncertain too, even at long wavelengths. In a magnet one shift for all transitions is crude, and those within an ion's own shell, which colour many such crystals, are missing. With uranium, spin–orbit coupling could lower the edge by anything from almost nothing to about 1.2 eV, and no value from this spectrum is corrected for that. If p, d or f levels of uranium form a band edge, spin–orbit coupling mixes them, which can brighten a weak or forbidden transition, though not one that parity forbids, and can shrink the spread between polarisations. r²SCAN+rVV10 misplaces the f levels of uranium, so the transitions from or to them are unreliable.", "The remaining notes are on the crystal's structure and ground state.", "The magnetic order is undecided, since the lowest states are too close to rank with confidence.", "The magnetic order is in doubt, since the runs that ranked the orders may have filled the orbitals differently."]}, "run_times": {"this_property": ["HSE06 single point with band energies, 2 runs (8 atoms, 45 k-points, bands at 7 k-points, spin-polarised): 6.0 to 11 min each on 16 vCPUs.", "PBEsol+U single point, 2 runs (8 atoms, 12 k-points, spin-polarised): 15 to 62 s each on 4 vCPUs (Intel Xeon).", "PBEsol+U search for the lowest filling of the orbitals (8 atoms, 12 k-points, spin-polarised, light settings): 2.9 min on 4 vCPUs (Intel Xeon).", "r²SCAN+rVV10 single point with independent-particle optics, 2 runs (8 atoms, 144 k-points, spin-polarised): 3.0 min (1 k-point for the optics, 31 empty bands) and 8.7 min (63 empty bands, k·p interpolation between the k-points) on 16 vCPUs (Intel Xeon).", "Together these used 8.0 vCPU-hours."]}}